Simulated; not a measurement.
{"formula": "Cr6NiRh5", "space_group": "Immm", "property": "orbital make-up of the electronic states", "method": {"name": "r²SCAN, with Löwdin's projections of the states", "program": "our DFT code", "known_error": "In our tests on 61 crystals, our DFT code and VASP agreed within 0.05 eV on a centre and 1 point on a share nine times in ten, but another choice of orbitals often changes a share by 10 to 60% of itself, and typically moves a centre by 0.1 eV, or by 0.3 for an early metal's d and 0.7 for a metal's p."}, "notes": ["Our DFT code projects the states on free atoms' orbitals, made orthogonal by Löwdin's method, and our own script averages over energy, so counts and shares are approximate.", "A shell's centre is the mean energy of the middle 80% of its filled states, over all its element's atoms, and its marks are the means around their 10% and 90% points. Its count includes its share of the bonds, so a formally empty shell has one too.", "Energies are from the Fermi level, and states are counted down to −12 eV, or −17 for Cr 3d. A shell may have gaps between its marks, so its centre is a mean and needn't be a level. Weight in a distant band can pull a mark far out, and the centre too.", "Densities of states are of both spins, and are converged to about 5%, except beside narrow peaks and in dips. Those at the Fermi level are averaged over about 0.1 eV, so beside a steep edge they take in its tail.", "The rest of the states lies in shells that aren't named, such as most elements' outer s, or in no orbital, as between the atoms. Most metals' empty p shells aren't projected on, so their neighbours' counts and shares take in part of that weight.", "The remaining notes are on the crystal's structure and ground state.", "r²SCAN puts the magnetic metals Cr, Fe and Co too low in energy beside many of their compounds, so one that has been made can seem unstable, most of all where that element is among its competing phases.", "r²SCAN can give a metal moments that are too large, or that the real one lacks, and can choose the wrong order.", "r²SCAN's large moments on Cr made several metals' volumes over 5% too large in our tests."], "structure": {"cell": {"a": 3.789, "b": 7.392, "c": 11.394}, "sites": [["Cr", "4g", 0, 0.2472, 0], ["Cr", "8l", 0, 0.2515, 0.3354], ["Ni", "2b", 0, 0.5, 0.5], ["Rh", "2c", 0.5, 0.5, 0], ["Rh", "4i", 0, 0, 0.1616], ["Rh", "4j", 0.5, 0, 0.3313]], "relaxed_in": "r²SCAN", "starting_structure": "a calculated one from the Alexandria database"}, "values": {"filled_shells": {"Cr 3d": {"electrons_per_atom": 4.9, "centre_eV": -1.97, "lower_mark_eV": -4.3, "upper_mark_eV": -0.5}, "Ni 3d": {"electrons_per_atom": 8.8, "centre_eV": -1.94, "lower_mark_eV": -3.6, "upper_mark_eV": -0.8}, "Rh 4d": {"electrons_per_atom": 8.3, "centre_eV": -2.87, "lower_mark_eV": -4.7, "upper_mark_eV": -0.8}}, "states_at_the_fermi_level_per_eV_per_atom": 1.04, "mean_states_per_eV_per_atom_in_ranges_from_the_fermi_level": {"−1.5 to 0 eV": 1.53, "−0.3 to 0 eV": 1.08, "0 to 0.3 eV": 0.87, "0 to 1.5 eV": 0.6}, "shares_at_the_fermi_level_percent": {"Cr 3d": 46, "Rh 4d": 29, "Ni 3d": 5, "the rest": 20}, "states_at_the_fermi_level_per_eV_per_atom_of_its_element": {"Cr 3d": 0.95, "Ni 3d": 0.68, "Rh 4d": 0.72}}, "ground_state": {"method": "r²SCAN", "program": "our DFT code", "energy_above_hull_meV_per_atom": 14, "magnetic_order": "antiferromagnetic"}, "notes_on_the_results": {"notes": ["Within 1.5 eV of the Fermi level the density of states, per eV and atom and averaged over about 0.1 eV, is highest (2.02) at −0.75 eV. Within 1.5 eV of the Fermi level it is lowest (0.10) at the upper end of that range."]}, "run_times": {"this_property": ["Our DFT code, r²SCAN single point with density of states (24 atoms, 135 k-points, 918-point k-mesh for the density of states, spin-polarised): 2.8 min on 16 vCPUs (Intel Xeon)."]}}